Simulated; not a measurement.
{"formula": "Ba3In2GeSi", "space_group": "Imm2", "property": "relaxed structure and formation energy", "method": {"name": "r²SCAN", "program": "dft", "known_error": "On alloys and other crystals with few anions or none in our tests, it missed measured formation enthalpies by 0.05 eV per atom and volumes by 1.5% on average. Its competing phases and elements may have used any of our builds. Put on one zero, their energies agreed within 0.13 meV per atom in nine of ten, but about one magnetic run in fifty ended in another state."}, "notes": ["A learned potential took the relaxation's first steps, and DFT finished it. No distortion of lower symmetry was looked for, except any that an order of spins or orbitals brings, so the crystal may be unstable against one.", "The hull is built from a list of measured and predicted phases of these elements, in the same method. Most of those were relaxed by a learned potential and then loosely by DFT, which in a few left the potential's cell as it was.", "The states at the Fermi level are averaged over about 0.1 eV.", "A label such as Ba1 counts that element's sites, in the structure's order.", "Our list of phases has no other structure of this formula, so none was compared."], "values": {"formation_energy_eV_per_atom": -0.591, "energy_above_hull_meV_per_atom": 47, "cohesive_energy_eV_per_atom": 3.37, "band_gap_eV": 0.0, "states_at_fermi_level_per_eV_per_atom": 0.37, "unenhanced_sommerfeld_coefficient_mJ_per_K2_per_mol_of_atoms": 0.88, "density_g_per_cm3": 5.12, "volume_Å3_per_atom": 34.36, "magnetic_order": "none", "dimensions_of_bonding": 3, "is_polar": true, "nearest_neighbours_Å": {"In–Si": 2.7, "In–Ge": 2.73, "Ba–Ge": 3.54, "Ba–In": 3.55}, "neighbours": {"Ba1": "2 In at 3.55 Å, 4 Si at 3.55 Å, 1 Ge at 3.56 Å and 8 Ba (4 at 4.34, 2 at 4.44 and 2 at 4.49 Å)", "Ba2": "4 Ge at 3.54 Å, 2 In at 3.57 Å, 1 Si at 3.59 Å and 8 Ba (4 at 4.34, 2 at 4.47 and 2 at 4.49 Å)", "Ba3": "8 In at 3.70 Å, 2 Si at 3.89 Å, 2 Ge at 3.93 Å and 6 Ba (2 at 4.44, 2 at 4.47 and 2 at 4.49 Å)", "In1": "2 Si at 2.70 Å, 1 In at 2.81 Å and 6 Ba (2 at 3.55 and 4 at 3.70 Å)", "In2": "2 Ge at 2.73 Å, 1 In at 2.81 Å and 6 Ba (2 at 3.57 and 4 at 3.70 Å)", "Ge": "2 In at 2.73 Å (110° apart) and 7 Ba (4 at 3.54, 1 at 3.56 and 2 at 3.93 Å)", "Si": "2 In at 2.70 Å (113° apart) and 7 Ba (4 at 3.55, 1 at 3.59 and 2 at 3.89 Å)"}, "lowest_mixture_of_other_formulas": [{"formula": "BaIn2", "space_group": "Imma", "share_of_atoms": 0.429, "formation_energy_eV_per_atom": -0.655, "structure_is_from": "the Materials Project"}, {"formula": "BaGe", "space_group": "Cmcm", "share_of_atoms": 0.286, "formation_energy_eV_per_atom": -0.719, "structure_is_from": "the Materials Project"}, {"formula": "BaSi", "space_group": "Cmcm", "share_of_atoms": 0.286, "formation_energy_eV_per_atom": -0.531, "structure_is_from": "the Materials Project"}], "energy_above_that_mixture_meV_per_atom": 47}, "structure": {"cell": {"a": 4.492, "b": 5.172, "c": 20.706}, "sites": [["Ba", "2a", 0, 0, 0], ["Ba", "2a", 0, 0, 0.3715], ["Ba", "2b", 0, 0.5, 0.685], ["In", "2b", 0, 0.5, 0.1172], ["In", "2b", 0, 0.5, 0.2528], ["Ge", "2a", 0, 0, 0.8282], ["Si", "2a", 0, 0, 0.545]], "relaxed_in": "r²SCAN", "before_relaxation": {"source": "a calculated one from the Open Quantum Materials Database", "space_group": "Imm2", "cell": {"a": 4.514, "b": 5.169, "c": 20.96}, "sites": [["Ba", "2a", 0, 0, 0], ["Ba", "2a", 0, 0, 0.372], ["Ba", "2b", 0, 0.5, 0.6847], ["In", "2b", 0, 0.5, 0.1166], ["In", "2b", 0, 0.5, 0.2531], ["Ge", "2a", 0, 0, 0.8293], ["Si", "2a", 0, 0, 0.544]]}}, "notes_on_the_results": {"notes": ["The formation energy is relative to bcc Ba, tetragonal In, diamond Ge and diamond Si.", "No lower state came from starting with parallel or opposed spins."]}, "run_times": {"relaxation_and_ground_state": ["The learned potential PET-MAD, first guess at the structure, which DFT may not use (7 atoms): 14 s on 4 vCPUs (AMD EPYC).", "r²SCAN single point, 9 runs: from 11 s (7 atoms, 128 k-points, light settings) to 56 s (14 atoms, 64 k-points, spin-polarised, light settings) on 4 vCPUs (AMD EPYC), summing to 4.2 min.", "r²SCAN single point (14 atoms, 64 k-points, spin-polarised, light settings): 19 s on 16 vCPUs (AMD EPYC).", "r²SCAN relaxation (7 atoms, 160 k-points, 6 steps): 15 s on 16 vCPUs (AMD EPYC).", "r²SCAN single point with band energies (7 atoms, 240 k-points, bands at 220 k-points): 14 s on 16 vCPUs (AMD EPYC).", "Together these used 30 vCPU-minutes."]}}